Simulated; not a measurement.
{"formula": "MnInZrS3", "space_group": "Cmcm", "property": "plasma frequency and Fermi velocity", "method": {"name": "r²SCAN", "program": "The DFT code and BoltzTraP2 26.3.1", "known_error": "In our tests on 28 metals, its plasma frequencies missed the measured ones by 13% in the median and were mostly too high, most of all in the magnets Fe and FeSn, at 1.7 and 2.6 times the measured."}, "notes": ["BoltzTraP2 interpolated the bands from 516 irreducible k-points. The sums over the Fermi surface are at 300 K, without spin–orbit coupling. The plasma frequency is Drude's, unscreened. All electrons are taken to have one mean free path λ, which isn't calculated. Correlations that make electrons heavier are left out.", "These are the figures of the magnetic order that is given, and can change much with that order.", "The remaining notes are on the crystal's structure and ground state.", "Without a U, r²SCAN can turn an insulating sulfide or selenide with moments into a metal, as r²SCAN did GaV₄S₈ in our tests, though most such metals had no gap in HSE06 either.", "r²SCAN can give a metal moments that are too large, or that the real one lacks, and can choose the wrong order."], "structure": {"cell": {"a": 3.743, "b": 13.79, "c": 10.04}, "sites": [["Mn", "4c", 0, 0.4384, 0.25], ["In", "4c", 0, 0.7294, 0.25], ["Zr", "4a", 0, 0, 0], ["S", "4c", 0, 0.0507, 0.25], ["S", "8f", 0, 0.3708, 0.0361]], "relaxed_in": "r²SCAN", "starting_structure": "a calculated one from the Alexandria database"}, "values": {"plasma_frequency_eV": 2.13, "rms_fermi_velocity_1e5_m_per_s": 3.77, "resistivity_times_mean_free_path_1e-16_ohm_m2": 44.0, "lowest_plasma_frequency_eV": 0.63, "highest_plasma_frequency_eV": 2.88, "resistivity_times_mean_free_path_along_best_axis_1e-16_ohm_m2": 25.6, "resistivity_times_mean_free_path_along_worst_axis_1e-16_ohm_m2": 440}, "ground_state": {"method": "r²SCAN", "program": "dft", "energy_above_hull_meV_per_atom": 87, "magnetic_order": "antiferromagnetic"}, "notes_on_the_results": {"notes": ["The plasma frequency is 2.88 eV along c, 2.21 along a and 0.63 along b, with a root mean square of 2.13. On their own k-mesh, these sums have 0.26 states per eV and atom at the Fermi level.", "The resistivity times λ is 25.6 × 10⁻¹⁶ Ω m² along c, 37.3 along a and 440 along b, with a harmonic mean of 44.0."]}, "run_times": {"this_property": ["r²SCAN single point with band energies, 8 runs (24 atoms, 216 k-points, spin-polarised): from 43 s (bands at 40 k-points) to 2.3 min (bands at 258 k-points) on 16 vCPUs (AMD EPYC), summing to 13 min.", "BoltzTraP2, band interpolation and Boltzmann transport, 4 runs (24 atoms): from 2 s (10 bands, 40 irreducible k-points) to 4 s (12 bands, 516 irreducible k-points) on 4 vCPUs (Intel Xeon), summing to 12 s.", "Together these used 3.4 vCPU-hours."]}}